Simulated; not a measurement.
{"formula": "PbO", "space_group": "Pbcm", "property": "point defect", "of": {"defect": "O vacancy"}, "method": {"name": "HSE06 supercell at one k-point, with the atoms held where r²SCAN+rVV10 left them after a search in PBEsol, and corrected for its size", "program": "VASP 6.6.1, with our DFT code for the band gap and the permittivities, and pydefect 0.10.1 for the correction", "known_error": "Seven anion vacancies' levels were 0.5 eV from measured ones on average."}, "notes": ["Charges from +2 to −4 were calculated, in a supercell of 64 atoms whose images lie 11.1 Å apart. There, at one mean-value k-point, away from Γ, VASP relaxed 22 defect structures with PBEsol, and then, with r²SCAN+rVV10, the best at each charge that the defect held. A relaxation stops, often at its first step in the second functional, once it is predicted to gain under 4 meV more in the first or 8 meV in the second, and that gain is counted. One that runs out of steps may have up to 50 meV left. The size correction (after Kumagai and Oba) uses a static permittivity of 9 to over 200 by axis.", "In such a compound of Pb, HSE06's gap may be too wide as well as too narrow, and the levels' depths err with it.", "The remaining notes are on the crystal's structure and ground state.", "The crystal's relaxation began in space group Pca2_1 with 8 atoms in the primitive cell, and ended within 0.03 Å of the higher symmetry of space group Pbcm.", "The gap in r²SCAN+rVV10 is typically 20 to 30% too narrow, by our tests.", "With spin–orbit coupling a gap in r²SCAN+rVV10 is usually too narrow, so it needn't be nearer the real one than the gap without."], "structure": {"cell": {"a": 5.93, "b": 5.508, "c": 4.706}, "sites": [["Pb", "4d", 0.2298, 0.0109, 0.25], ["O", "4d", 0.1329, 0.407, 0.25]], "relaxed_in": "r²SCAN+rVV10", "starting_structure": "a calculated one from the Materials Project"}, "values": {"host_band_gap_eV": 2.96, "stable_charges": [2, 0], "further_charges_may_be_stable": true, "transition_levels": [{"charges": "+2/0", "above_valence_band_eV": 2.0, "below_conduction_band_eV": 0.96}]}, "ground_state": {"method": "r²SCAN+rVV10", "program": "our DFT code", "energy_above_hull_meV_per_atom": 0, "magnetic_order": "none"}, "notes_on_the_results": {"notes": ["VASP then ran HSE06 on seven of the defect's structures and on the perfect cell, with the atoms held. Those are the states that were stable in r²SCAN or might become so, and the hybrid hasn't tested any other charge. The valence-band top is the perfect cell's highest level, moved by r²SCAN's step from its k-point to the true top, and the gap of 3.0 eV is HSE06's by our DFT code. These values leave out spin–orbit coupling, which narrows the ground state's gap by 0.12 eV.", "As the Fermi level rises through the gap, the defect's charge goes from +2 to 0. (+2/0) lies 2.00 eV above the valence-band top and 0.96 eV below the conduction-band bottom. It takes more than one electron at once, but there the charge +1 lies 0.07 eV higher, so near that a negative U isn't shown. No negative state was found to be stable in the gap (though the crossing (0/−2) lies only 0.16 eV inside the conduction band).", "Counting from the valence-band top, the study from r²SCAN+rVV10's energies, in the same gap, has (+2/0) at 1.91 eV.", "At a charge of +2, its 4 nearest Pb (at first 2.23 to 2.46 Å away) move by 0.1 to 0.4 Å outwards. At a charge of 0, its 4 nearest Pb (at first 2.23 to 2.46 Å away) move by up to 0.1 Å outwards and 0.3 Å inwards."]}, "run_times": {"this_property": ["Our DFT code, r²SCAN single point, 2 runs (8 atoms): 5 s (72 k-points) and 8 s (240 k-points) on 4 vCPUs (AMD EPYC 9R45).", "Our DFT code, r²SCAN single point with band energies, 4 runs (8 atoms): from 6 s (72 k-points, bands at 15 k-points) to 11 s (72 k-points, bands at 91 k-points) on 4 vCPUs, summing to 37 s.", "Our DFT code, r²SCAN single point with band energies (8 atoms, 72 k-points, bands at 49 k-points): 4 s on 16 vCPUs (AMD EPYC).", "Our DFT code, HSE06 single point with band energies (8 atoms, 64 k-points, bands at 5 k-points): 53 s on 16 vCPUs (AMD EPYC).", "Our DFT code, r²SCAN DFPT Γ-point phonons, permittivity and Born charges with their ground state (8 atoms, 96 k-points, further k-points of its own for the field's response): 1.8 min on 4 vCPUs (Intel Xeon Platinum 8375C).", "Our DFT code, r²SCAN DFPT Γ-point phonons with their ground state (8 atoms, 384 k-points): 72 s on 4 vCPUs (AMD EPYC 9R45).", "pydefect, finite-size charge corrections, 30 runs: 2 to 4 s each on 4 vCPUs, summing to 95 s.", "Its runs, timed or not, include those on the perfect crystal, and the semilocal search for the defect's structures."]}}